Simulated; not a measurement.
{"material": "amorphous Si₉₁Zr₉ oxynitride with 62% N", "family": "silicate glasses and oxynitrides", "design": {"base": "Si", "second": "Zr", "second_percent": 9, "third": null, "third_percent": 0, "fourth": null, "fourth_percent": 0, "nitrogen": 62}, "nominal_atomic_percent": {"N": 37.46, "O": 22.96, "Si": 36.02, "Zr": 3.56}, "method": "One cell of this glass, which learned potentials quenched from the melt and DFT then relaxed. One cell's values scatter about the glass's. Springs kept the hot anions from pairing. So fast a quench leaves more disorder than a real glass has, and the composition may really crystallise or unmix. VASP then calculated the cells in r²SCAN+rVV10 at one k-point, without spin. A cell counts as relaxed if no force is over 0.15 eV/Å. A learned potential proposes how the ions follow a strain or a field, and directions in which it slides are pinned. That can leave one cell's modulus a fifth too high. The moduli are Voigt's averages, an upper bound. Neighbours are counted within 1.32 times the cation's usual distance to its three nearest anions, and their means are over the cations. The mean bond length averages each kind of bond's median. The formation energy is from the elements' crystals and molecules, whose runs had their own cutoff and k-meshes, with no correction. The electrons' responses are plain r²SCAN's. The spectrum is of independent electrons on a finer mesh, with the empty bands raised by HSE06's shift. Tauc's line is fitted where α is 30,000 to 200,000 per cm, and no gap is given where it ends well below the cells' lowest transitions. The index is at 633 nm, from ε∞ in a finite field, with that spectrum's dispersion.", "check_against_measurements": {"summary": "Against measurements on dense films and bulk glasses of oxides and oxynitrides, this method's mean error, and its root-mean-square error in a change, were: density 1% low and 5% (45 cases); Young's modulus 18% low and 21% (29 cases); index 1% high and 3% (34 cases); dielectric constant κ 3% low and 37% (76 cases); Tauc gap 13% low and 23% (31 cases, and 1 with no value). Over amorphous materials of all sorts, they were 1% high and 2% for 50 bond lengths, and 1% high and 13% for 53 coordination numbers. No formation energy or thermal conductivity was compared.", "properties": {"density": {"bar": "met", "least_change_taken_as_resolved": "12%"}, "Young's modulus": {"bar": "missed, with an error in a change of 21% (23% among films), against a bar of 11% and 64% for predicting no change", "least_change_taken_as_resolved": "26%"}, "refractive index": {"bar": "missed, with an error in a change of 4.1% among films, against a bar of 3.5% and 19% for predicting no change", "least_change_taken_as_resolved": "7%"}, "dielectric constant κ": {"bar": "missed, with an error in a change of 37% (45% among films), against a bar of 15% and 90% for predicting no change", "least_change_taken_as_resolved": "45%"}, "Tauc gap": {"bar": "missed, with an error in a change of 23%, against a bar of 9% and 39% for predicting no change", "least_change_taken_as_resolved": "26%"}, "mean bond length": {"bar": "missed, with an error in a change of 2.7% among films, against a bar of 2% and 22% for predicting no change", "least_change_taken_as_resolved": "4%"}, "mean coordination number": {"bar": "missed, with an error in a change of 13% (15% among films), against a bar of 10% and 69% for predicting no change", "least_change_taken_as_resolved": "17%"}}}, "atoms_in_the_cell": {"N": 38, "O": 23, "Si": 36, "Zr": 4}, "density_g_per_cm3": 3.281, "youngs_modulus_gpa": 218.516, "mean_coordination": 4.275, "mean_bond_length_angstrom": 1.774, "formation_energy_ev_per_atom": -1.812, "static_dielectric_constant": 8.562, "refractive_index": 1.95, "tauc_gap_ev": 4.299, "bulk_modulus_gpa": 144.632, "shear_modulus_gpa": 87.533, "electronic_dielectric_constant": 3.699, "hse06_gap_between_levels_at_gamma_ev": 4.497, "failures": [], "structure_from_the_learned_potential": {"cubic_cell_side_angstrom": 10.503, "positions_angstrom": {"N": [[6.511, 3.861, 9.208], [9.846, 0.923, 6.22], [5.755, 5.014, 4.171], [1.737, 10.287, 7.829], [7.47, 6.173, 0.712], [8.886, 3.957, 10.15], [7.772, 4.694, 6.052], [3.691, 2.958, 1.417], [4.036, 9.436, 3.561], [10.245, 5.419, 1.451], [4.098, 9.183, 6.398], [10.292, 0.598, 9.171], [9.997, 8.4, 8.212], [1.709, 5.194, 7.006], [5.883, 7.74, 4.515], [7.954, 10.295, 8.143], [10.194, 2.045, 1.211], [3.553, 3.449, 8.874], [7.203, 2.472, 4.227], [1.655, 7.883, 6.606], [4.958, 7.129, 10.187], [8.857, 9.888, 0.75], [3.743, 9.248, 0.936], [6.23, 10.333, 5.413], [2.328, 5.15, 2.692], [8.512, 2.437, 7.749], [7.673, 7.846, 6.867], [7.126, 8.281, 9.442], [1.742, 10.124, 4.979], [3.416, 6.431, 4.932], [2.347, 1.237, 10.178], [7.823, 10.13, 3.445], [5.007, 3.685, 6.56], [5.52, 0.851, 2.601], [1.739, 0.06, 2.185], [1.452, 4.012, 0.261], [9.848, 8.826, 5.318], [6.38, 8.915, 1.431]], "O": [[7.974, 1.565, 10.215], [3.833, 3.107, 4.059], [3.704, 6.654, 7.827], [5.384, 1.383, 0.104], [4.2, 1.181, 5.927], [0.736, 6.103, 4.597], [10.395, 3.802, 5.442], [5.284, 9.83, 8.314], [10.218, 0.794, 3.7], [1.479, 2.658, 3.064], [8.124, 5.942, 8.588], [1.854, 7.925, 3.157], [2.337, 6.73, 0.581], [9.792, 6.307, 6.572], [8.557, 7.66, 2.614], [6.262, 3.389, 1.884], [1.093, 2.742, 8.291], [2.476, 2.888, 6.27], [8.161, 4.884, 2.985], [6.029, 6.069, 6.95], [5.673, 1.602, 7.958], [1.345, 9.209, 10.292], [4.439, 6.843, 2.336]], "Si": [[2.109, 6.438, 3.812], [6.076, 4.797, 5.87], [2.271, 3.7, 7.654], [6.843, 3.934, 3.308], [1.404, 1.223, 8.743], [2.726, 6.538, 6.587], [7.853, 6.114, 6.999], [5.241, 2.162, 1.506], [2.354, 10.229, 0.617], [6.697, 0.841, 3.911], [9.401, 0.85, 0.25], [4.944, 9.753, 2.118], [8.028, 9.238, 2.026], [6.478, 7.544, 0.306], [10.253, 3.776, 0.643], [10.444, 7.889, 6.595], [7.636, 5.111, 9.877], [2.814, 2.926, 10.438], [0.392, 5.216, 5.901], [2.388, 9.453, 6.446], [5.194, 0.29, 6.899], [1.493, 5.475, 1.214], [4.896, 6.495, 3.914], [3.925, 2.728, 5.62], [2.841, 3.504, 2.83], [8.687, 6.068, 1.972], [4.967, 9.119, 4.93], [3.792, 7.427, 0.879], [0.582, 9.473, 8.898], [5.193, 3.187, 8.251], [0.659, 1.383, 2.528], [2.317, 9.503, 3.47], [0.012, 10.409, 5.066], [7.937, 2.884, 9.217], [8.268, 8.649, 8.244], [9.146, 0.876, 7.724]], "Zr": [[5.315, 7.735, 8.09], [6.623, 10.428, 9.778], [8.745, 2.803, 5.713], [7.79, 8.613, 4.868]]}}, "structure_relaxed_by_dft": {"cubic_cell_side_angstrom": 10.483, "positions_angstrom": {"N": [[6.503, 3.867, 9.186], [9.837, 0.922, 6.218], [5.749, 4.99, 4.162], [1.729, 10.271, 7.811], [7.473, 6.18, 0.712], [8.871, 3.952, 10.128], [7.777, 4.663, 6.035], [3.683, 2.952, 1.424], [4.031, 9.433, 3.548], [10.23, 5.414, 1.441], [4.095, 9.139, 6.387], [10.266, 0.591, 9.155], [9.97, 8.376, 8.204], [1.686, 5.2, 7.017], [5.877, 7.722, 4.502], [7.923, 10.273, 8.114], [10.17, 2.043, 1.207], [3.542, 3.427, 8.856], [7.195, 2.471, 4.207], [1.653, 7.874, 6.608], [4.954, 7.091, 10.163], [8.842, 9.869, 0.745], [3.737, 9.228, 0.927], [6.211, 10.329, 5.406], [2.331, 5.145, 2.687], [8.508, 2.438, 7.718], [7.629, 7.825, 6.85], [7.098, 8.279, 9.418], [1.744, 10.111, 4.971], [3.41, 6.416, 4.929], [2.337, 1.232, 10.162], [7.808, 10.112, 3.445], [5.002, 3.645, 6.547], [5.519, 0.854, 2.586], [1.724, 0.061, 2.179], [1.452, 4.003, 0.262], [9.829, 8.822, 5.318], [6.369, 8.912, 1.419]], "O": [[7.952, 1.563, 10.176], [3.827, 3.074, 4.059], [3.708, 6.629, 7.824], [5.355, 1.4, 0.09], [4.138, 1.161, 5.993], [0.734, 6.104, 4.594], [10.393, 3.794, 5.421], [5.23, 9.815, 8.321], [10.185, 0.813, 3.701], [1.467, 2.664, 3.065], [8.129, 5.947, 8.572], [1.844, 7.918, 3.152], [2.328, 6.725, 0.581], [9.753, 6.303, 6.546], [8.542, 7.652, 2.626], [6.266, 3.39, 1.861], [1.072, 2.745, 8.29], [2.445, 2.905, 6.258], [8.16, 4.877, 2.976], [6.026, 6.02, 6.938], [5.698, 1.59, 7.963], [1.338, 9.18, 10.275], [4.439, 6.832, 2.333]], "Si": [[2.109, 6.43, 3.805], [6.075, 4.751, 5.856], [2.251, 3.707, 7.652], [6.839, 3.927, 3.291], [1.395, 1.221, 8.727], [2.721, 6.53, 6.584], [7.844, 6.089, 6.979], [5.231, 2.168, 1.504], [2.347, 10.206, 0.614], [6.685, 0.844, 3.902], [9.377, 0.85, 0.244], [4.939, 9.739, 2.103], [8.015, 9.229, 2.02], [6.464, 7.534, 0.298], [10.235, 3.771, 0.64], [10.428, 7.878, 6.589], [7.625, 5.112, 9.86], [2.811, 2.915, 10.424], [0.387, 5.211, 5.892], [2.391, 9.438, 6.438], [5.194, 0.282, 6.9], [1.493, 5.464, 1.206], [4.89, 6.471, 3.913], [3.896, 2.704, 5.625], [2.837, 3.501, 2.833], [8.683, 6.066, 1.967], [4.957, 9.098, 4.918], [3.794, 7.403, 0.87], [0.579, 9.448, 8.882], [5.187, 3.177, 8.245], [0.653, 1.387, 2.521], [2.313, 9.493, 3.462], [0.02, 10.397, 5.059], [7.925, 2.889, 9.18], [8.242, 8.627, 8.224], [9.121, 0.871, 7.714]], "Zr": [[5.321, 7.707, 8.05], [6.59, 10.43, 9.755], [8.761, 2.777, 5.67], [7.783, 8.586, 4.846]]}}, "run_times": ["melt and quench on the learned potential PET-MAD-S 1.6 (with VASP's single points, to correct its pressure), 6 runs (96 to 101 atoms): 6,078 to 7,705 s each on 4 vCPUs (AMD EPYC).", "r²SCAN+rVV10 relaxation in VASP, 6 runs (96 to 101 atoms): 195 to 420 s each on 16 vCPUs (AMD EPYC, Intel Xeon).", "r²SCAN response to a field in VASP, 4 runs (96 to 101 atoms): 705 to 5,355 s each on 16 vCPUs (AMD EPYC, Intel Xeon).", "r²SCAN+rVV10 force constants in VASP, 4 runs (96 to 101 atoms): 371 to 732 s each on 16 vCPUs (AMD EPYC, Intel Xeon).", "r²SCAN+rVV10 elastic constants in VASP, 6 runs (96 to 101 atoms): 542 to 986 s each on 16 vCPUs (AMD EPYC, Intel Xeon).", "HSE06 levels in VASP, 4 runs (96 to 101 atoms): 94 to 155 s each on 16 vCPUs (AMD EPYC, Intel Xeon).", "r²SCAN optical spectrum in VASP, 4 runs (96 to 101 atoms): 413 to 599 s each on 16 vCPUs (AMD EPYC, Intel Xeon)."]}